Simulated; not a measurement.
{"formula": "Ca4Al6WO16", "space_group": "I-43m", "property": "the elastic constants, and the bulk, shear and Young's moduli, in a hybrid", "method": {"name": "small strains in a hybrid, starting from the crystal as relaxed in PBE0", "program": "dft", "run_in": "PBE0", "as_run": ["The DFT code strained the relaxed crystal in PBE0. Its stresses are corrected for a coarse k-mesh by runs of r²SCAN."], "in_general": "The crystal is strained slightly along each independent direction, in the hybrid that relaxed it and its own magnetic order. Each cell's atoms are relaxed on a coarse k-mesh, and r²SCAN's change of stress on a fine one corrects for that, except in a magnetic or correlated insulator, or where a strain nearly closes r²SCAN's gap. The moduli are Hill's means at 0 K. The DFT code relaxes the crystal and each strained cell's atoms, and gives the stresses. Our own scripts combine them and fit the constants."}, "notes": ["The DFT code strained the relaxed crystal in PBE0. Its stresses are corrected for a coarse k-mesh by runs of r²SCAN."], "structure": {"cell": {"a": 9.374}, "sites": [["Ca", "8c", 0.2483, 0.2483, 0.2483], ["Al", "12d", 0.25, 0.5, 0], ["W", "2a", 0, 0, 0], ["O", "8c", 0.1087, 0.1087, 0.1087], ["O", "24g", 0.1541, 0.1541, 0.5418]], "relaxed_in": "PBE0", "starting_structure": "a calculated one from the Materials Project"}, "values": {"bulk_modulus_in_GPa": 89, "shear_modulus_in_GPa": 38, "Young's_modulus_in_GPa": 99}, "notes_on_the_results": {"notes": ["Elastic constants in GPa (atoms relaxed under strains of about 1%): C₁₁ = 116, C₁₂ = 75.4, C₄₄ = 56.9.", "A polycrystal, by Hill's mean: bulk modulus 88.8 GPa, shear modulus 37.5 GPa, Young's modulus 98.6 GPa, Poisson's ratio 0.31.", "Held at PBE0's lattice and not its own, and with its atoms relaxed, r²SCAN gives a bulk modulus of 87.6 GPa and a shear modulus of 36.8 GPa."]}, "run_times": {"this_calculation": ["r²SCAN relaxation in a fixed cell for the elastic constants, 3 runs (27 atoms, 4×4×4 k-mesh): from 22 s (4 steps) to 37 s (6 steps) on 16 vCPUs, summing to 95 s.", "PBE0 relaxation in a fixed cell for the elastic constants, 2 runs (27 atoms, 2×2×2 k-mesh, 3 steps): 20 to 38 s each on 16 vCPUs (AMD EPYC).", "r²SCAN single point for the elastic constants, 4 runs (27 atoms): from 9 s (2×2×2 k-mesh) to 26 s (4×4×4 k-mesh) on 4 vCPUs (AMD EPYC), summing to 68 s.", "Together these used 45 vCPU-minutes."]}}